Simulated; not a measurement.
{"film": "amorphous SiO₂ with one OH group to six Si", "gas": "CO", "method": "Plane-wave PAW DFT in VASP 6.6.1, at Γ, in fixed periodic cells with one neutral molecule or atom of the gas. The learned potential PET-MAD-S 1.6, with D3, proposed the sites and paths, and chose the optimiser's steps. Any structure here was then relaxed on r²SCAN+rVV10's own forces, with a cutoff of 400 eV and VASP's standard PAW datasets for most non-metals. Those settings also gave the vibrations, and leave multiple bonds such as N₂'s about 1% too long. Energies are single points at those structures, with more accurate datasets and a cutoff of 600 eV, in r²SCAN+rVV10, rev-vdW-DF2, PBE0-D3(BJ) and r²SCAN. The last lacks long-range dispersion, and any of them may prefer another site or path than the first's. Spin is assumed to be absent. Energies have no zero-point or thermal term, unless they say so.", "cells": "The film is modelled by 5 periodic cells, with no surface, which were chosen from 12 for a low energy and a wide gap. Each was built from chosen groups, with no dangling bond, by Wooten, Winer and Weaire's bond switching on our own rough springs, at a chosen 2.15 g/cm³, so its chemistry is assumed, and a deposited film has more defects. The learned potential PET-MAD-S 1.6 then relaxed each, with or without a brief anneal, and kept whichever of 60 or more local disturbances lowered it, and r²SCAN+rVV10 relaxed it to zero stress. This case tried 5 of them, with their atoms relaxed again in VASP.", "check_against_measurements": "This case has no verdict of its own. r²SCAN+rVV10's medians, with zero-point energy, were compared with measurements by marks that were set beforehand. Plain, melt-quenched amorphous SiO₂ passes, against silica glass. For He, Ne, H₂, O₂, Ar and N₂ the barriers to diffusion are off by 0.11 eV (14%) on average, and the permeabilities, at 200 to 1,000 °C, by a factor of 5. With Kr too, the permeabilities' activation energies are off by 0.16 eV (19%). Ar's barriers are too high, and O₂'s and N₂'s too low. SiO₂ of ordinary density that was built by bond switching is too open: its permeabilities are about 30 times too high, and their activation energies just miss their mark of 25%. A looser set of four barriers to diffusion, whose real films may differ from these cells, is off by 44%, and misses its mark of 35%. He's in amorphous ZrSiO₄ is within 1%, and water's is too low by under 10% in SiO₂ and by about a quarter in porous SiCOH, but H₂'s in hydrogenated carbon is six times too high. Against membranes that probably have pores or defects, with no mark, the activation energies of He and H₂ in SiC:H are six to eight times too high, and in the most methylated SiCOH, He's is about 20% too high and CO₂'s a third of the measured one. So a deposited film may pass a gas far more easily than these cells do.", "known_errors": "These are of the barrier to permeation in r²SCAN+rVV10, with percentages of the values' mean size. A case's cells scatter by 0.42 eV (37%) on average, as a standard deviation, so a median of five is itself rough. In cells of 22 films, nearly all of light elements, eight k-points or single points in a second code (our DFT code) each moved it by under 0.01 eV (under 1%) on average. Relaxing at the final settings moved it by 0.02 eV (1%), mostly through one cell that fell by a fifth. In the learned potential, eight copies of the cell with one molecule lowered it by 0.04 eV (3%) on average, and by up to 0.12 eV, in the 20 that converged. A harder search from another seed gave the same value, to 0.03 eV, in 24 of 28 cells, a lower one in two, a higher one in one, and no path in one. ", "film_alone": {"atoms_in_a_cell": {"Si": 36, "O": 75, "H": 6}, "density_g_per_cm3": 2.19, "median_gap_at_Γ_eV": {"r²SCAN+rVV10": 6.13, "rev-vdW-DF2": 5.36, "PBE0-D3(BJ)": 8.2, "r²SCAN": 6.26}}, "definitions": "A cell's path is the lowest that was found on which the gas can go on without end, in any one direction, through the periodic film. A window is a narrow place between two voids, and a top is a maximum of the energy along a path. The barrier to permeation is the highest top's energy minus the free gas's, and is negative where the whole path lies below that. The barrier to diffusion is that top's energy minus the cell's lowest site's, for a gas that has come to equilibrium among the sites. The gas has to stay whole, with no new covalent bond, though it may bind to a metal's ion, and H₂O, NH₃, HF and H₂ to any cation. Nothing here includes pinholes, cracks, grain boundaries, pores wider than a cell or transport after a reaction, any of which can carry far more in a real film. The potential searched the windows, dropping any hop in which the gas reacts, and it alone shows that a path joins up. DFT converged those of its tops that could be the highest, and their rivals, and then relaxed to both sides of the highest. A ring is a loop of the film's bonds at that top. The gas is followed in straight lines from the top to the minima on both sides, and may cross the smallest ring well before or after the top, which counts only if that ring is still whole. A larger ring is also named if one was found around the gas at the top. A top's lowest vibration is taken for the one along the path, and is left out. The gas's vibrations are harmonic, with the film held. One whose force constant is negative or under 0.05 eV/Å² is listed as soft, and is raised to that wherever it's used. The film's strain energy is that of its atoms as they stand, with the gas taken away, minus the relaxed film's. Two of the film's atoms count as bonded up to 0.33 Å beyond their covalent radii's sum, but not a metal to a metal, Si or Ge, nor two cations that only share an edge. A bond is listed as broken or made only if their distance also changes by more than 0.5 Å.", "cells_with_a_value": 5, "doubts": ["Some of these results are doubtful; see the notes after them."], "median_barrier_to_permeation_eV": {"r²SCAN+rVV10": 0.59, "rev-vdW-DF2": 0.63, "PBE0-D3(BJ)": 0.65, "r²SCAN": 0.86}, "methods_with_dispersion_agree_on_that": {"on_the_sign": true, "spread_eV": 0.06, "as_a_percent_of_r²SCAN+rVV10's": 10}, "median_barrier_to_diffusion_eV": {"r²SCAN+rVV10": 0.93, "rev-vdW-DF2": 0.89, "PBE0-D3(BJ)": 0.96, "r²SCAN": 0.95}, "r²SCAN+rVV10's_medians_with_the_gas's_zero-point_energy_eV": {"permeation": 0.63, "diffusion": 0.93}, "rough_permeability": {"about": "By transition-state theory at each cell's highest top alone: (kT/h) × (q_top/q_gas) × exp(−E/kT) × L²/(3V) ÷ RT. E is the barrier to permeation with no zero-point energy, L the path's repeat and V the cell's volume. q_top is the partition function of the gas's vibrations there, less the lowest, and q_gas the free ideal gas's in a unit volume, both from the bottoms of their wells. Every method takes r²SCAN+rVV10's vibrations. For a dilute gas, the flux through a film is this times the difference in pressure, divided by the thickness. It leaves out other paths and tops, tunnelling, the film's own motion and any change in the film on heating. It's therefore uncertain by a power of ten at best, and by many where the barrier is high, the film is cold or the cells differ.", "median_log10_of_mol_per_m_s_Pa": {"25 °C": {"r²SCAN+rVV10": -25.8, "rev-vdW-DF2": -26.4, "PBE0-D3(BJ)": -26.7, "r²SCAN": -30.3}, "200 °C": {"r²SCAN+rVV10": -21.7, "rev-vdW-DF2": -22.1, "PBE0-D3(BJ)": -22.3, "r²SCAN": -24.6}, "400 °C": {"r²SCAN+rVV10": -19.6, "rev-vdW-DF2": -19.9, "PBE0-D3(BJ)": -20.0, "r²SCAN": -21.6}}, "r²SCAN+rVV10's_in_each_cell": {"25 °C": [-39.2, -20.4, -32.9, -21.2, -25.8], "200 °C": [-30.6, -18.5, -26.4, -19.0, -21.7], "400 °C": [-26.2, -17.5, -23.1, -17.8, -19.6]}}, "by_cell": {"cell 1": {"search": "The potential tried 74 windows and relaxed 61 hops among 68 sites, in 45,526 force calls. The path repeats after 11.8 Å. DFT was run at 2 of its 5 tops, and at 3 of rival paths.", "highest_top": {"energy_above_the_free_gas_eV": {"r²SCAN+rVV10": 1.31, "rev-vdW-DF2": 1.39, "PBE0-D3(BJ)": 1.46, "r²SCAN": 1.6}, "r²SCAN+rVV10": {"it_is": "a converged saddle", "zero-point_energy_above_the_free_gas's_eV": 0.07, "gas's_wavenumbers_per_cm": [240, 250, 300, 370, 2110], "gas's_bonds_Å": [1.143], "nearest_contacts_Å": "C···O 2.47, O···O 2.55, C···O 2.60, C···O 2.64, C···O 2.65, O···O 2.68", "gas's_Bader_charge": -0.05, "from_its_centre_to_the_untouched_film's_nearest_atom_Å": 1.93, "film's_largest_move_Å": "O 0.66", "film's_strain_energy_eV": 0.41, "film's_bonds_changed": "none", "gas's_atoms_from_its_centre_Å": "O 0.48 0.00 0.08; C -0.64 0.00 -0.10", "film's_atoms_within_4_Å_of_that_centre": "O -0.88 1.63 1.73; O -0.01 2.47 -0.59; O -0.70 -1.02 2.33; O 0.21 -2.64 0.40; O 1.29 -1.56 -1.77; O 0.03 0.66 -2.63; Si 0.15 -2.57 -1.20; Si 0.04 2.73 0.99; O -1.27 -2.01 -1.71; Si -1.38 0.41 2.66; Si 0.39 2.17 -2.12; Si 0.00 -2.44 1.99; Si 1.01 -0.59 -3.04; O 1.57 2.80 1.51; O 2.01 2.31 -2.23; O -2.97 0.20 2.57; O 1.41 -2.49 2.76"}}, "barrier_to_diffusion_eV": {"r²SCAN+rVV10": 1.65, "rev-vdW-DF2": 1.65, "PBE0-D3(BJ)": 1.79, "r²SCAN": 1.71}, "the_step_across_that_top_in_r²SCAN+rVV10": {"gas's_move_Å": 5.7, "film's_largest_move_Å": 0.5, "smallest_ring_found_that_the_gas_passes_through": "Si₆O₆", "top_above_the_minima_on_its_two_sides,_at_the_relaxations'_settings_eV": [0.99, 1.63]}}, "cell 2": {"search": "The potential tried 72 windows and relaxed 75 hops among 69 sites, in 41,238 force calls. The path repeats after 11.9 Å. DFT was run at 4 of its 9 tops, and at 4 of rival paths.", "highest_top": {"energy_above_the_free_gas_eV": {"r²SCAN+rVV10": 0.25, "rev-vdW-DF2": 0.4, "PBE0-D3(BJ)": 0.3, "r²SCAN": 0.5}, "r²SCAN+rVV10": {"it_is": "a converged saddle", "zero-point_energy_above_the_free_gas's_eV": 0.05, "gas's_wavenumbers_per_cm": [120, 140, 210, 290, 2170], "gas's_bonds_Å": [1.137], "nearest_contacts_Å": "C···O 2.55, O···O 2.69, C···O 2.70, O···O 2.74, C···O 2.90, O···O 3.03", "gas's_Bader_charge": -0.02, "from_its_centre_to_the_untouched_film's_nearest_atom_Å": 2.35, "film's_largest_move_Å": "O 0.25", "film's_strain_energy_eV": 0.12, "film's_bonds_changed": "none", "gas's_atoms_from_its_centre_Å": "O -0.25 -0.26 -0.33; C 0.33 0.35 0.43", "film's_atoms_within_4_Å_of_that_centre": "O 2.14 0.46 -1.36; O -2.59 1.12 -0.66; O -1.62 1.79 1.61; O -1.26 -2.66 0.34; O -2.78 -0.62 1.30; Si -2.84 0.95 0.92; O 3.01 -0.67 0.89; Si -1.96 -1.96 1.65; O 0.54 2.49 -2.04; O -0.85 -1.58 2.75; Si 3.26 -0.48 -0.69; H -1.20 3.19 0.29; Si 2.02 1.84 -2.17; O 1.59 -2.89 1.23; O -0.01 0.83 3.55; Si 2.51 -1.78 1.95; O 1.72 -1.06 3.15; Si 0.22 -0.77 3.67; Si -1.21 1.83 3.19; O 3.14 -1.93 -1.41"}}, "barrier_to_diffusion_eV": {"r²SCAN+rVV10": 0.61, "rev-vdW-DF2": 0.72, "PBE0-D3(BJ)": 0.66, "r²SCAN": 0.63}, "the_step_across_that_top_in_r²SCAN+rVV10": {"gas's_move_Å": 2.5, "film's_largest_move_Å": 1.0, "smallest_ring_found_that_the_gas_passes_through": "Si₁₃O₁₃", "top_above_the_minima_on_its_two_sides,_at_the_relaxations'_settings_eV": [0.4, 0.17]}}, "cell 3": {"search": "The potential tried 73 windows and relaxed 89 hops among 72 sites, in 55,285 force calls. The path repeats after 16.5 Å. DFT was run at 4 of its 11 tops, and at 7 of rival paths.", "highest_top": {"energy_above_the_free_gas_eV": {"r²SCAN+rVV10": 0.98, "rev-vdW-DF2": 1.04, "PBE0-D3(BJ)": 1.05, "r²SCAN": 1.24}, "r²SCAN+rVV10": {"it_is": "a converged saddle", "zero-point_energy_above_the_free_gas's_eV": 0.06, "gas's_wavenumbers_per_cm": [190, 230, 240, 300, 2190], "gas's_bonds_Å": [1.134], "nearest_contacts_Å": "O···O 2.45, O···O 2.48, C···O 2.68, O···O 2.68, O···O 2.69, C···O 2.93", "gas's_Bader_charge": -0.02, "from_its_centre_to_the_untouched_film's_nearest_atom_Å": 2.08, "film's_largest_move_Å": "H 1.35", "film's_strain_energy_eV": 0.49, "part_of_that_which_stays_once_the_film_is_relaxed_without_the_gas_eV": 0.03, "film's_bonds_changed": "none", "gas's_atoms_from_its_centre_Å": "O -0.45 0.13 0.15; C 0.59 -0.17 -0.20", "film's_atoms_within_4_Å_of_that_centre": "O -0.92 -1.67 -1.49; O 0.52 -1.06 2.35; O -0.83 2.55 0.11; O 0.57 1.62 2.15; O 1.73 1.16 -2.22; Si 0.11 0.35 3.03; O -0.24 -3.04 0.66; Si 0.30 2.91 1.23; Si -0.27 -3.06 -0.98; Si 0.14 -2.63 2.18; Si -2.36 -1.29 -2.12; O 3.38 0.74 -0.12; Si 3.06 0.43 -1.67; O -2.34 0.23 -2.67; H 0.21 3.05 -1.83; O -1.50 0.36 3.34; O 1.25 -3.16 -1.51; O 3.00 -1.17 -1.88; O 1.67 3.38 0.53; Si -2.31 3.11 -0.25; O -3.53 -1.39 -1.00; H 1.93 1.81 -2.92"}}, "barrier_to_diffusion_eV": {"r²SCAN+rVV10": 1.26, "rev-vdW-DF2": 1.3, "PBE0-D3(BJ)": 1.31, "r²SCAN": 1.28}, "the_step_across_that_top_in_r²SCAN+rVV10": {"gas's_move_Å": 4.9, "film's_largest_move_Å": 1.4, "smallest_ring_found_that_the_gas_passes_through": "Si₇O₇", "top_above_the_minima_on_its_two_sides,_at_the_relaxations'_settings_eV": [1.15, 0.25]}}, "cell 4": {"search": "The potential tried 72 windows and relaxed 31 hops among 51 sites, in 23,228 force calls. The path repeats after 12.1 Å. DFT was run at 2 of its 5 tops, and at 3 of rival paths.", "highest_top": {"energy_above_the_free_gas_eV": {"r²SCAN+rVV10": 0.3, "rev-vdW-DF2": 0.45, "PBE0-D3(BJ)": 0.34, "r²SCAN": 0.55}, "r²SCAN+rVV10": {"it_is": "a converged saddle", "zero-point_energy_above_the_free_gas's_eV": 0.05, "gas's_wavenumbers_per_cm": [90, 160, 240, 310, 2160], "gas's_bonds_Å": [1.139], "nearest_contacts_Å": "C···O 2.58, C···O 2.62, O···O 2.66, C···O 2.72, C···O 2.94, O···O 3.03", "gas's_Bader_charge": -0.02, "from_its_centre_to_the_untouched_film's_nearest_atom_Å": 2.33, "film's_largest_move_Å": "H 0.50", "film's_strain_energy_eV": 0.19, "film's_bonds_changed": "none", "gas's_atoms_from_its_centre_Å": "O -0.33 0.31 -0.18; C 0.44 -0.42 0.24", "film's_atoms_within_4_Å_of_that_centre": "O 0.89 1.44 1.97; O 0.34 -2.26 -1.62; O -0.67 -0.59 2.72; O -1.34 -0.35 -2.55; O 2.35 -0.61 -2.00; O 0.77 1.32 -2.82; O -3.10 -0.58 0.77; Si 0.41 0.50 3.18; Si -0.94 -1.92 -2.53; Si 1.01 2.95 1.44; Si -0.79 1.04 -3.18; O 1.73 3.03 0.02; Si 1.94 -2.17 -1.93; Si 2.30 0.84 -2.66; O -0.46 3.59 1.30; H -3.59 -1.35 0.45; O -1.69 2.28 -2.66; O 2.81 -2.75 -0.72"}}, "barrier_to_diffusion_eV": {"r²SCAN+rVV10": 0.63, "rev-vdW-DF2": 0.74, "PBE0-D3(BJ)": 0.68, "r²SCAN": 0.67}}, "cell 5": {"search": "The potential tried 72 windows and relaxed 20 hops among 56 sites, in 19,643 force calls. The path repeats after 12.0 Å. DFT was run at 5 of its 10 tops, and at 0 of rival paths.", "highest_top": {"energy_above_the_free_gas_eV": {"r²SCAN+rVV10": 0.59, "rev-vdW-DF2": 0.63, "PBE0-D3(BJ)": 0.65, "r²SCAN": 0.86}, "r²SCAN+rVV10": {"it_is": "the highest of a few structures that were relaxed across the path, as no saddle converged near the proposed one", "zero-point_energy_above_the_free_gas's_eV": 0.04, "gas's_wavenumbers_per_cm": [60, 130, 200, 260, 2190], "gas's_bonds_Å": [1.135], "nearest_contacts_Å": "C···H 2.50, C···O 2.69, O···O 2.73, C···O 2.92, C···O 2.96, C···O 2.98", "gas's_Bader_charge": 0.0, "from_its_centre_to_the_untouched_film's_nearest_atom_Å": 0.5, "film's_largest_move_Å": "H 3.12", "film's_strain_energy_eV": 0.74, "film's_bonds_changed": "none", "gas's_atoms_from_its_centre_Å": "O 0.00 -0.48 0.04; C 0.01 0.65 -0.05", "film's_atoms_within_4_Å_of_that_centre": "O 2.28 0.33 1.35; O -2.05 -0.65 -1.75; O -1.67 0.86 2.38; H -0.21 3.14 -0.05; H -2.02 -1.62 -1.85; O -1.37 1.76 -2.38; O 0.60 2.11 2.48; Si -1.48 0.24 -2.95; O 3.22 -0.16 -1.07; O 0.01 -0.15 -3.44; Si 1.92 1.19 2.67; Si 3.57 0.48 0.38; Si -0.92 2.15 3.00"}}, "barrier_to_diffusion_eV": {"r²SCAN+rVV10": 0.93, "rev-vdW-DF2": 0.89, "PBE0-D3(BJ)": 0.96, "r²SCAN": 0.95}, "the_step_across_that_top_in_r²SCAN+rVV10": {"gas's_move_Å": 4.4, "film's_largest_move_Å": 1.4, "smallest_ring_found_that_the_gas_passes_through": "Si₁₁O₁₁", "larger_ring_found_around_the_gas_at_the_top": "Si₁₂O₁₂", "top_above_the_minima_on_its_two_sides,_at_the_relaxations'_settings_eV": [0.14, 0.19]}}}, "notes_on_the_results": {"doubts": ["In cell 2, r²SCAN+rVV10 confirmed no saddle at 1 of the path's tops, and slid well aside and below the proposal there, so the value may be too low.", "The relaxations from the two sides of cell 4's highest top ended in about the same place, so DFT hasn't shown what it joins."]}, "run_times": ["r²SCAN+rVV10 relaxation and vibrations of the free gas, in VASP (2 atoms): 667 s on 16 vCPUs (AMD EPYC).", "single points in r²SCAN+rVV10, then rev-vdW-DF2, then r²SCAN, then PBE0-D3(BJ), in VASP, 16 runs (2 to 119 atoms): 187 to 2,112 s each on 16 vCPUs (AMD EPYC, Intel Xeon).", "r²SCAN+rVV10 relaxation of the film alone, in VASP, 9 runs (117 atoms): 204 to 747 s each on 16 vCPUs (AMD EPYC, Intel Xeon).", "the search for sites and paths with the learned potential PET-MAD-S 1.6, 5 runs (119 atoms): 3,049 to 8,329 s each on 16 vCPUs (AMD EPYC, Intel Xeon).", "r²SCAN+rVV10 relaxation of the gas at a site, in VASP, 20 runs (119 atoms): 222 to 1,549 s each on 16 vCPUs (AMD EPYC, Intel Xeon).", "r²SCAN+rVV10 search for the saddle at a top, in VASP, 34 runs (119 atoms): 380 to 3,399 s each on 16 vCPUs (AMD EPYC, Intel Xeon).", "r²SCAN+rVV10 relaxations from both sides of the highest top, in VASP, 5 runs (119 atoms): 842 to 2,741 s each on 16 vCPUs (AMD EPYC, Intel Xeon).", "single points in r²SCAN+rVV10, in VASP, 10 runs (117 atoms): 194 to 497 s each on 16 vCPUs (AMD EPYC, Intel Xeon).", "r²SCAN+rVV10 vibrations of the gas in the held film, in VASP, 10 runs (119 atoms): 539 to 1,013 s each on 16 vCPUs (AMD EPYC, Intel Xeon)."]}